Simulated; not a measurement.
{"formula": "TlCl", "space_group": "Fm-3m", "property": "dielectric response", "method": {"name": "r²SCAN perturbation theory for the field, and r²SCAN+rVV10 finite displacements for the vibrations, at 0 K", "program": "dft", "known_error": "In our tests against measurements, in r²SCAN, electronic permittivities of main-group and closed-shell compounds were typically 4% too high (65 crystals), and static ones under 20 were 4% off (85, mostly measured at room temperature)."}, "notes": ["The indices and the reflectance, at normal incidence, hold well below the gap and above the vibrations, and the polarisability is by Clausius and Mossotti's relation.", "The listed frequencies are harmonic, at Γ and transverse, with each degenerate set given once. Stability away from Γ wasn't calculated.", "The values leave out spin–orbit coupling.", "The remaining notes are on the crystal's structure and ground state.", "A real form can lie above another if it is made at high pressure or temperature. DFT can also misrank two forms, as r²SCAN puts rutile above anatase, and hcp Co above bcc.", "Without spin–orbit coupling, the gap in r²SCAN+rVV10 of a halide of Tl or Pb is typically about 10% too narrow.", "With spin–orbit coupling a gap in r²SCAN+rVV10 is usually too narrow, so it needn't be nearer the real one than the gap without."], "structure": {"cell": {"a": 6.363}, "sites": [["Tl", "4a", 0, 0, 0], ["Cl", "4b", 0.5, 0.5, 0.5]], "relaxed_in": "r²SCAN+rVV10", "starting_structure": "a calculated one from the Materials Project"}, "values": {"static_permittivity": 16.2, "electronic_permittivity": 4.2, "ionic_permittivity": 12.0, "refractive_index": 2.05, "principal_refractive_indices": [2.049, 2.049, 2.049], "birefringence": 0.0, "reflectance_below_the_gap": 0.118, "electronic_polarisability_Å3_per_formula_unit": 7.93, "static_permittivity_tensor": [[16.2, 0, 0], [0, 16.2, 0], [0, 0, 16.2]], "electronic_permittivity_tensor": [[4.2, 0, 0], [0, 4.2, 0], [0, 0, 4.2]], "born_charges_e": [{"site": "Tl", "mean": 1.86}, {"site": "Cl", "mean": -1.86}], "infrared_active_frequencies_cm-1": [85], "permittivity_that_each_adds": [12.0], "other_optical_frequencies_cm-1": [], "highest_polar_longitudinal_frequency_cm-1": 168}, "measured": ["Measured on TlCl (Pm-3m): electronic permittivity 5.1 (table mostly at 300 K).", "Measured on TlCl (phase not stated): electronic permittivity 5 (at 5 K or lower).", "Measured on TlCl (cubic, Pm-3m): refractive index 2.247 (at 589 nm).", "Measured on TlCl (Pm-3m): refractive index 2.136 (n_infinity, electronic long-wavelength limit).", "Measured on TlCl (Pm-3m): refractive index 2.198 (at 750 nm, 298 K).", "Measured on TlCl (Pm-3m): static permittivity 31.9 (dielectric measurement at 2 MHz).", "Measured on TlCl (Pm-3m): static permittivity 31.9 (table mostly at 300 K).", "Measured on TlCl (phase not stated): static permittivity 31.9 (298 K, static field).", "Measured on TlCl (Pm-3m): zone-centre LO phonon 158 cm⁻¹ (infrared reflectivity oscillator fit).", "Measured on TlCl (Pm-3m): zone-centre TO phonon 63 cm⁻¹ (infrared reflectivity oscillator fit).", "Measured on TlCl (Pm-3m): zone-centre TO phonon 63.7 cm⁻¹ (single crystal, 298 K).", "Measured on TlCl (Pm-3m): zone-centre TO phonon 63.71 cm⁻¹."], "ground_state": {"method": "r²SCAN+rVV10", "program": "dft", "energy_above_hull_meV_per_atom": 39, "magnetic_order": "none"}, "notes_on_the_results": {"notes": ["The ions' part of the static permittivity comes from the vibration at 85 cm⁻¹, whose kinetic energy is 85% Cl and 15% Tl.", "The structure's symmetry forbids piezoelectricity.", "The remaining notes are on the crystal's structure and ground state.", "The crystal lies 39 meV per atom above another structure of this formula, a measured one (COD 9008794) in space group Pm-3m."]}, "run_times": {"this_property": ["r²SCAN+rVV10 finite-difference Γ-point phonons with their ground state (2 atoms, 6×6×6 k-mesh): 10 s on 4 vCPUs (Intel Xeon).", "r²SCAN DFPT permittivity and Born charges with their ground state (2 atoms, 6×6×6 k-mesh, further k-points of its own for the field's response): 12 s on 4 vCPUs (AMD EPYC).", "Together these used 88 vCPU-seconds."]}}